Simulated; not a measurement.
{"material": "K(110) on La-ended La₂SiO₅(010) (X1 oxyorthosilicate structure)", "family": "metal films on oxides and halides", "design": {"metal": "K(110)", "substrate": "La2SiO5(010):La"}, "interface": "K(110) on La-ended La₂SiO₅(010) (X1 oxyorthosilicate structure)", "metal_structure": "bcc", "model": "A clean film on a clean face, at 0 K. It is strained to a common cell with at least six of its atoms to a layer, and never to a smaller one or a multiple of that, even where the two lattices match, so it usually meets the face at many different sites. The work of adhesion is the work to part them, or twice the metal's surface energy if that is less. The contact angle follows from it by the Young–Dupré equation.", "method": "r²SCAN+rVV10 with PAW at 450 eV, in the DFT code. The learned potential PET-MAD searched for the face's reconstruction and the film's placing, and DFT relaxed the lowest that it found, with the ceramic's lower half held and the film's outer layers rigid. There is no dipole correction. Each material's crystal and surface energy, and an insulator's band edges, were calculated once beforehand, and aren't among this design's timed runs.", "check_against_measurements": {"summary": "The work of adhesion was compared with published wetting, mostly read at second hand (Harding 1970, Ogino 1973, Li 1992, Gladkikh 2015, and others). Nearly all is of liquid drops, whose works were divided by 0.78, the median ratio of the liquids' measured tensions to the calculated surface energies. On 46 pairs, changes were 0.73 J/m² off, against 0.84 for predicting none, but changes of substrate alone were no better than predicting none, and Fe, Co and Ni on silica came out about 1 J/m² too low. So the least change is supported only for a change of metal. A single contact angle, fitted to all pairs, does better, at 0.60. Pairs that reacted in the laboratory were left out, though some are allowed here, such as Ti on MgO. The angle was not scored, and the height and the barrier are unchecked. Three pairs that were found later, on Y₂O₃ and BaTiO₃, were missed by 0.4 to 0.6 J/m², and leave those figures nearly as they are. Only 16 of the listed crystals were compared, so the rest are unchecked, as are films of Sb, Bi and compounds.", "properties": {"work of adhesion": {"bar": "missed, with an error in a change of 0.73 J/m² where at most 0.45 was allowed, and 73% of signs right where 80% were needed", "least_change_taken_as_resolved": "0.8 J/m²"}}, "failed": {"a work of adhesion's change between two substrates": "an error in a change of 0.68 J/m², against a bar of 0.45 and 0.60 for predicting no change"}}, "warnings": ["This face's ending names its highest atoms, or an ionic crystal's highest cation, which needn't make up its whole outer plane."], "caution": "Some of these results are doubtful; see the notes after them.", "work_of_adhesion_J_per_m2": 0.26, "work_to_part_J_per_m2": 0.45, "work_to_part_before_sides_relax_J_per_m2": 0.59, "work_to_part_by_PET_MAD_J_per_m2": 0.3, "given_back_as_sides_relax_J_per_m2": {"film": 0.09, "ceramic": 0.05}, "contact_angle_degrees": 0, "metal_surface_energy_J_per_m2": 0.13, "ceramic_surface_energy_mean_of_both_faces_J_per_m2": 1.41, "first_layer_above_highest_ceramic_atom_angstrom": 2.16, "first_layer_to_nearest_ceramic_atom": {"K–La": {"least_angstrom": 3.79, "mean_angstrom": 4.01, "film_atoms": 6, "film_atoms_near_the_least": 4, "near_means_within_angstrom": 0.35}, "K–O": {"least_angstrom": 2.62, "mean_angstrom": 2.96, "film_atoms": 6, "film_atoms_near_the_least": 5, "near_means_within_angstrom": 0.35}, "K–Si": {"least_angstrom": 4.78, "mean_angstrom": 5.51, "film_atoms": 6, "film_atoms_near_the_least": 1, "near_means_within_angstrom": 0.35}}, "in_the_top_angstrom_of_a_cell_of_the_bare_face": "2 La and 4 O", "area_angstrom2": 123.8, "film_principal_strains": [0.0292, 0.009], "angle_as_laid_between_film_shortest_in_plane_bond_and_face_shortest_repeat_degrees": 0.0, "k_mesh": [3, 2, 1], "electron_barrier_with_HSE06_edges_eV": 1.34, "ceramic_HSE06_gap_on_its_mesh_eV": 6.28, "barrier_range_over_the_middle_atoms_eV": 0.71, "barrier_definition": "The bulk's HSE06 conduction edge, lined up on the electrostatic potential at the slab's middle atoms, less the slab's r²SCAN+rVV10 Fermi level. The range is the span of those atoms' line-ups. That span is between single sites of a thin, relaxed slab, and isn't the mean's error. In 173 test designs the innermost atoms alone moved the mean by at most about 0.25 eV.", "bulk_HSE06_and_r2SCAN_edges_seconds_on_16_CPUs": 377, "crystals": ["La₂SiO₅ is indexed in P21/c, with a = 9.288 Å, b = 7.463 Å, c = 7.031 Å, β = 108.5°, as DFT relaxed it. It started from the Materials Project's entry mp-5152, which PET-MAD relaxed first."], "structure_relaxed_by_PET_MAD": {"cell_angstrom": [[2.953, 8.806, 0.0], [-14.063, 0.0, 0.0], [0.0, 0.0, 39.096]], "elements": ["La", "La", "O", "O", "O", "O", "La", "La", "O", "O", "O", "O", "La", "La", "O", "O", "O", "O", "La", "La", "Si", "Si", "O", "O", "O", "O", "O", "O", "O", "O", "Si", "Si", "La", "La", "O", "O", "O", "O", "La", "La", "O", "O", "O", "O", "La", "La", "O", "O", "O", "O", "La", "La", "Si", "Si", "O", "O", "O", "O", "O", "O", "O", "O", "Si", "Si", "La", "La", "O", "O", "O", "O", "La", "La", "O", "O", "O", "O", "La", "La", "O", "O", "O", "O", "La", "La", "Si", "Si", "O", "O", "O", "O", "O", "O", "O", "O", "Si", "Si", "La", "La", "O", "O", "O", "O", "La", "La", "O", "O", "O", "O", "La", "La", "O", "O", "O", "O", "La", "La", "Si", "Si", "O", "O", "O", "O", "O", "O", "O", "O", "Si", "Si", "K", "K", "K", "K", "K", "K", "K", "K", "K", "K", "K", "K", "K", "K", "K", "K", "K", "K", "K", "K", "K", "K", "K", "K"], "positions_angstrom": [[-3.88, 4.76, 19.827], [-10.846, 4.742, 19.787], [-1.582, 5.566, 19.856], [-8.524, 5.488, 19.875], [-12.927, 3.799, 20.113], [-5.862, 3.729, 19.968], [-1.752, 7.747, 19.472], [-8.694, 7.654, 19.502], [-2.938, 0.546, 18.84], [-9.914, 0.513, 18.838], [-3.998, 7.252, 19.794], [-10.936, 7.152, 19.867], [1.886, 7.676, 17.901], [-5.157, 7.653, 17.781], [-2.588, 3.239, 18.267], [-9.626, 3.213, 18.269], [-4.904, 5.332, 17.854], [-11.96, 5.335, 17.878], [-0.163, 4.302, 18.3], [-7.179, 4.25, 18.236], [-2.611, 1.689, 17.737], [-9.64, 1.668, 17.73], [-0.336, 6.809, 17.573], [-7.379, 6.775, 17.543], [-2.691, 7.783, 17.243], [-9.732, 7.772, 17.281], [-1.158, 1.275, 17.08], [-8.196, 1.294, 17.029], [-3.702, 1.699, 16.487], [-10.757, 1.683, 16.505], [-1.488, 6.985, 16.406], [-8.556, 6.976, 16.404], [-3.96, 4.148, 16.066], [-11.021, 4.144, 16.074], [0.786, 3.331, 16.125], [-6.219, 3.326, 16.084], [-1.847, 5.46, 15.99], [-8.926, 5.458, 15.976], [-6.008, 0.987, 15.748], [-13.057, 0.979, 15.767], [2.214, 7.984, 15.182], [-4.812, 7.988, 15.163], [-1.154, 7.918, 15.146], [-8.216, 7.919, 15.153], [-2.528, 0.966, 14.299], [-9.568, 0.972, 14.305], [-5.181, 5.452, 14.309], [-12.212, 5.448, 14.315], [-2.676, 3.331, 14.203], [-9.719, 3.327, 14.212], [-0.454, 4.307, 14.259], [-7.492, 4.307, 14.254], [2.043, 7.017, 13.886], [-4.992, 7.017, 13.872], [-0.311, 1.796, 13.794], [-7.346, 1.796, 13.789], [-4.884, 1.189, 13.537], [-11.918, 1.19, 13.541], [0.806, 7.587, 12.988], [-6.235, 7.587, 12.987], [-3.741, 6.99, 12.822], [-10.767, 6.988, 12.835], [-6.136, 1.774, 12.667], [-13.168, 1.774, 12.667], [-3.652, 4.519, 12.341], [-10.683, 4.519, 12.341], [-1.386, 5.406, 12.32], [-8.417, 5.406, 12.32], [1.079, 3.354, 12.268], [-5.952, 3.354, 12.268], [-1.549, 7.832, 12.122], [-8.58, 7.832, 12.122], [-2.99, 0.889, 11.376], [-10.022, 0.889, 11.376], [-6.418, 0.857, 11.379], [-13.449, 0.857, 11.379], [1.971, 7.651, 10.564], [-5.06, 7.651, 10.564], [-2.279, 3.325, 10.448], [-9.311, 3.325, 10.448], [-4.884, 5.282, 10.501], [-11.915, 5.282, 10.501], [-0.143, 4.609, 10.467], [-7.174, 4.609, 10.467], [-2.63, 1.766, 10.079], [-9.661, 1.766, 10.079], [-0.251, 7.083, 9.864], [-7.282, 7.083, 9.864], [-2.692, 7.59, 10.015], [-9.723, 7.59, 10.015], [-1.452, 0.983, 9.232], [-8.483, 0.983, 9.232], [-3.824, 1.915, 8.947], [-10.855, 1.915, 8.947], [-1.599, 7.104, 8.93], [-8.63, 7.104, 8.93], [-3.837, 4.381, 8.369], [-10.868, 4.381, 8.369], [0.756, 3.578, 8.479], [-6.275, 3.578, 8.479], [-1.644, 5.584, 8.367], [-8.675, 5.584, 8.367], [-6.09, 1.282, 8.968], [-13.122, 1.282, 8.968], [-11.491, 6.842, 8.183], [-4.46, 6.842, 8.183], [-1.712, 8.224, 7.728], [-8.743, 8.224, 7.728], [-2.443, 0.858, 6.802], [-9.475, 0.858, 6.802], [-4.929, 5.086, 6.354], [-11.961, 5.086, 6.354], [-2.054, 3.192, 6.811], [-9.086, 3.192, 6.811], [-0.308, 4.484, 6.644], [-7.34, 4.484, 6.644], [-11.773, 6.706, 6.583], [-4.742, 6.706, 6.583], [0.258, 0.803, 6.786], [-6.774, 0.803, 6.786], [-4.415, 0.568, 5.5], [-11.446, 0.568, 5.5], [0.946, 7.459, 6.141], [-6.086, 7.459, 6.141], [-3.341, 7.233, 5.8], [-10.372, 7.233, 5.8], [-2.617, 8.622, 6.276], [-9.649, 8.622, 6.276], [-11.22, 7.405, 22.649], [-5.131, 8.621, 21.832], [-14.677, 10.175, 22.802], [-9.234, 10.914, 22.129], [-4.42, 13.16, 22.046], [-11.549, 13.701, 22.104], [-11.747, 10.886, 26.165], [-7.032, 12.274, 25.76], [-3.131, 10.116, 26.22], [-13.534, 6.571, 26.274], [-7.995, 7.692, 25.822], [-3.99, 5.506, 25.625], [-10.245, 8.704, 29.847], [-5.558, 8.704, 29.847], [-14.933, 8.704, 29.847], [-8.769, 13.108, 29.847], [-4.081, 13.108, 29.847], [-13.456, 13.108, 29.847], [-11.851, 10.906, 33.596], [-7.163, 10.906, 33.596], [-2.476, 10.906, 33.596], [-13.327, 6.503, 33.596], [-8.64, 6.503, 33.596], [-3.952, 6.503, 33.596]]}, "structure_relaxed_by_DFT": {"cell_angstrom": [[2.953, 8.806, 0.0], [-14.063, 0.0, 0.0], [0.0, 0.0, 39.096]], "elements": ["La", "La", "O", "O", "O", "O", "La", "La", "O", "O", "O", "O", "La", "La", "O", "O", "O", "O", "La", "La", "Si", "Si", "O", "O", "O", "O", "O", "O", "O", "O", "Si", "Si", "La", "La", "O", "O", "O", "O", "La", "La", "O", "O", "O", "O", "La", "La", "O", "O", "O", "O", "La", "La", "Si", "Si", "O", "O", "O", "O", "O", "O", "O", "O", "Si", "Si", "La", "La", "O", "O", "O", "O", "La", "La", "O", "O", "O", "O", "La", "La", "O", "O", "O", "O", "La", "La", "Si", "Si", "O", "O", "O", "O", "O", "O", "O", "O", "Si", "Si", "La", "La", "O", "O", "O", "O", "La", "La", "O", "O", "O", "O", "La", "La", "O", "O", "O", "O", "La", "La", "Si", "Si", "O", "O", "O", "O", "O", "O", "O", "O", "Si", "Si", "K", "K", "K", "K", "K", "K", "K", "K", "K", "K", "K", "K", "K", "K", "K", "K", "K", "K", "K", "K", "K", "K", "K", "K"], "positions_angstrom": [[-3.902, 4.775, 19.819], [-10.849, 4.734, 19.818], [-1.58, 5.568, 19.762], [-8.535, 5.496, 19.779], [-12.965, 3.872, 20.083], [-5.916, 3.771, 19.879], [-1.744, 7.744, 19.494], [-8.693, 7.66, 19.493], [-2.916, 0.517, 18.759], [-9.861, 0.492, 18.757], [-4.012, 7.262, 19.736], [-10.942, 7.15, 19.811], [1.879, 7.659, 17.904], [-5.156, 7.647, 17.762], [-2.592, 3.228, 18.188], [-9.628, 3.211, 18.184], [-4.914, 5.344, 17.8], [-11.952, 5.327, 17.852], [-0.174, 4.318, 18.294], [-7.202, 4.286, 18.185], [-2.616, 1.672, 17.674], [-9.637, 1.66, 17.661], [-0.32, 6.793, 17.484], [-7.371, 6.776, 17.456], [-2.693, 7.794, 17.192], [-9.745, 7.773, 17.21], [-1.194, 1.258, 16.95], [-8.225, 1.294, 16.891], [-3.728, 1.688, 16.435], [-10.779, 1.668, 16.453], [-1.494, 6.993, 16.356], [-8.561, 6.982, 16.344], [-3.952, 4.143, 16.085], [-11.02, 4.142, 16.094], [0.789, 3.319, 16.079], [-6.214, 3.315, 16.034], [-1.874, 5.466, 15.932], [-8.933, 5.453, 15.92], [-6.014, 0.974, 15.726], [-13.07, 0.966, 15.749], [2.193, 7.984, 15.128], [-4.834, 7.987, 15.116], [-1.175, 7.908, 15.064], [-8.235, 7.904, 15.061], [-2.52, 0.954, 14.335], [-9.563, 0.964, 14.333], [-5.179, 5.438, 14.266], [-12.212, 5.434, 14.27], [-2.684, 3.33, 14.166], [-9.729, 3.328, 14.172], [-0.454, 4.299, 14.278], [-7.49, 4.297, 14.265], [2.035, 7.006, 13.845], [-4.998, 7.006, 13.836], [-0.32, 1.796, 13.772], [-7.356, 1.795, 13.765], [-4.883, 1.173, 13.513], [-11.917, 1.174, 13.517], [0.804, 7.564, 12.918], [-6.232, 7.566, 12.917], [-3.744, 6.986, 12.774], [-10.774, 6.982, 12.782], [-6.136, 1.774, 12.667], [-13.168, 1.774, 12.667], [-3.652, 4.519, 12.341], [-10.683, 4.519, 12.341], [-1.386, 5.406, 12.32], [-8.417, 5.406, 12.32], [1.079, 3.354, 12.268], [-5.952, 3.354, 12.268], [-1.549, 7.832, 12.122], [-8.58, 7.832, 12.122], [-2.99, 0.889, 11.376], [-10.022, 0.889, 11.376], [-6.418, 0.857, 11.379], [-13.449, 0.857, 11.379], [1.971, 7.651, 10.564], [-5.06, 7.651, 10.564], [-2.279, 3.325, 10.448], [-9.311, 3.325, 10.448], [-4.884, 5.282, 10.501], [-11.915, 5.282, 10.501], [-0.143, 4.609, 10.467], [-7.174, 4.609, 10.467], [-2.63, 1.766, 10.079], [-9.661, 1.766, 10.079], [-0.251, 7.083, 9.864], [-7.282, 7.083, 9.864], [-2.692, 7.59, 10.015], [-9.723, 7.59, 10.015], [-1.452, 0.983, 9.232], [-8.483, 0.983, 9.232], [-3.824, 1.915, 8.947], [-10.855, 1.915, 8.947], [-1.599, 7.104, 8.93], [-8.63, 7.104, 8.93], [-3.837, 4.381, 8.369], [-10.868, 4.381, 8.369], [0.756, 3.578, 8.479], [-6.275, 3.578, 8.479], [-1.644, 5.584, 8.367], [-8.675, 5.584, 8.367], [-6.09, 1.282, 8.968], [-13.122, 1.282, 8.968], [-11.491, 6.842, 8.183], [-4.46, 6.842, 8.183], [-1.712, 8.224, 7.728], [-8.743, 8.224, 7.728], [-2.443, 0.858, 6.802], [-9.475, 0.858, 6.802], [-4.929, 5.086, 6.354], [-11.961, 5.086, 6.354], [-2.054, 3.192, 6.811], [-9.086, 3.192, 6.811], [-0.308, 4.484, 6.644], [-7.34, 4.484, 6.644], [-11.773, 6.706, 6.583], [-4.742, 6.706, 6.583], [0.258, 0.803, 6.786], [-6.774, 0.803, 6.786], [-4.415, 0.568, 5.5], [-11.446, 0.568, 5.5], [0.946, 7.459, 6.141], [-6.086, 7.459, 6.141], [-3.341, 7.233, 5.8], [-10.372, 7.233, 5.8], [-2.617, 8.622, 6.276], [-9.649, 8.622, 6.276], [-11.449, 7.596, 22.438], [-5.099, 8.659, 21.794], [-14.712, 10.294, 23.002], [-9.525, 11.006, 22.117], [-4.364, 13.201, 22.005], [-11.648, 13.756, 22.099], [-11.727, 10.962, 26.245], [-7.098, 12.394, 25.566], [-3.235, 10.13, 26.229], [-13.49, 6.671, 26.213], [-8.074, 7.76, 25.626], [-4.003, 5.546, 25.473], [-10.264, 8.708, 29.774], [-5.577, 8.708, 29.774], [-14.952, 8.708, 29.774], [-8.788, 13.111, 29.774], [-4.101, 13.111, 29.774], [-13.476, 13.111, 29.774], [-11.87, 10.909, 33.522], [-7.183, 10.909, 33.522], [-2.495, 10.909, 33.522], [-13.346, 6.506, 33.522], [-8.659, 6.506, 33.522], [-3.971, 6.506, 33.522]]}, "work_of_adhesion_is_capped": "The calculated work to part is larger than the metal's own work of cohesion, so the work of adhesion is the latter. The work to part is the interface's, and a margin of under about 0.1 J/m² doesn't settle which would break first.", "notes_on_the_results": {"warnings": ["The first layer's atoms have moved sideways against one another by 1.5 Å in rms, so that layer has turned or rearranged under the rest of the film, and the results are for that structure. In PET-MAD this placing takes 0.30 J/m² to part, against a median of 0.29 for all 16.", "The ceramic's top, from which the height is taken, is at its highest O, and 0.31 Å above the bare face's. Of the atoms in its outer 1 Å, 2 of 8 O have risen by 0.12 to 0.33 Å. The rest have kept their heights within 0.1 Å."]}, "run_times": ["search of a film's placings with PET-MAD (152 atoms): 128 s on 16 vCPUs (Intel Xeon).", "r²SCAN+rVV10 relaxation of a slab, 5 runs (24 to 152 atoms): 16 to 1,131 s each on 16 vCPUs (AMD EPYC, Intel Xeon).", "r²SCAN+rVV10 levels of a slab (152 atoms): 113 s on 16 vCPUs (AMD EPYC)."]}